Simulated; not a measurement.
{"formula": "RbLiAg2Te2", "space_group": "C2/m", "property": "band gap", "method": {"name": "HSE06, without phonons or spin–orbit coupling, but for the values that name the coupling", "program": "dft", "known_error": "In our tests on 80 compounds of Cu or Ag, HSE06 missed the measured gap by 0.35 eV on average, and was usually too narrow."}, "notes": ["HSE06's band edges were sought on its k-mesh, at points where the ground state's bands lie at or near their edges, and where its own levels pointed to a narrower gap. So a place that symmetry doesn't fix is usually taken from those bands, and is only rough.", "The change that spin–orbit coupling makes to the gap is from HSE06 made self-consistent with it.", "Coordinates of k are in the reciprocal axes of the conventional cell."], "values": {"band_gap_eV": 1.18, "gap_type": "indirect", "valence_top_at": "near k = (0.67, 0, −0.33)", "conduction_bottom_at": "Γ", "least_direct_gap_eV": 1.31, "least_direct_gap_at": "Γ", "band_gap_with_spin_orbit_eV": 1.14, "least_direct_gap_with_spin_orbit_eV": 1.18}, "structure": {"cell": {"a": 17.419, "b": 4.536, "c": 9.253, "beta": 113.21}, "sites": [["Rb", "4i", 0.1373, 0, 0.0382], ["Li", "4i", 0.3161, 0, 0.5396], ["Ag", "4i", 0.052, 0, 0.4072], ["Ag", "4i", 0.4153, 0, 0.3724], ["Te", "4i", 0.2014, 0, 0.6829], ["Te", "4i", 0.4765, 0, 0.7801]], "relaxed_in": "r²SCAN+rVV10", "starting_structure": "a calculated one, made by putting other elements into a structure from the Materials Project or the Crystallography Open Database and relaxing it with the learned potential PET-OMat"}, "ground_state": {"method": "r²SCAN+rVV10", "program": "dft", "energy_above_hull_meV_per_atom": 11, "band_gap_eV": 0.82, "band_gap_with_spin_orbit_eV": 0.8, "magnetic_order": "none"}, "notes_on_the_results": {"notes": ["At their nearest, the two edges' k-points lie 0.28 Å⁻¹ apart."]}, "run_times": {"this_property": ["HSE06 single point with band energies, 2 runs (12 atoms): 19 s (15 k-points, bands at 1 k-point) and 43 s (48 k-points, bands at 3 k-points) on 16 vCPUs (Intel Xeon).", "HSE06 single point (12 atoms, 48 k-points): 36 s on 16 vCPUs (Intel Xeon).", "HSE06+SOC single point with band energies (12 atoms, 15 k-points, bands at 1 k-point): 66 s on 32 vCPUs (Intel Xeon).", "Together these used 61 vCPU-minutes."]}}